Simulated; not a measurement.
{"material": "amorphous SiO₂/largely crystalline HfO₂ with an oxide layer of 50% Pr and 50% Zr", "family": "dipole layers between amorphous silica and largely crystalline hafnia", "design": {"dopant": "Zr", "codopant": "Pr", "share": 50}, "added_cations_1e14_per_cm2": {"Pr": 3.63, "Zr": 3.63}, "method": "Learned potentials made this structure. NEP89 quenched the two films, and PET-MAD relaxed them, and then, with every mass set to 25 u, melted the middle of the stack at 5000 K, held it at 3200 K for 4.5 ps, cooled it to 1400 K in 9 ps and then to 100 K, and relaxed it. r²SCAN in our DFT code at 500 eV (PAW, Γ point, dipole correction) then relaxed it for up to 12 steps, towards 0.12 eV/Å. Atoms tagged 0 stayed where the potentials put them, and those tagged 2 moved as one body. The undoped stacks' and crystalline oxides' values were calculated beforehand in our DFT code, with the same PAW files. A threshold shift is the vacuum step of a blank, which is the same stack with a layer of HfO₂, less this stack's. The learned potential is poor for open 4f shells, so it melted La in place of Pr, and only the DFT relaxation tells the two apart. There Pr is trivalent, with its 4f electrons held in the core, so their levels are left out of the gap.", "check_against_measurements": "This method missed its check: for six elements, differences between mean shifts were 0.32 V off, where 0.25 was allowed and predicting no change gives 0.44. That supports a large change's direction, and not its size. The other quantities are unchecked. No measured shift was compared for Pr. No measured shift was compared for Zr.", "limits": "There is no silicon channel, gate metal or fixed charge, and the layer was put at the interface by hand. The potentials have no explicit long-range electrostatics. PET-MAD's energies favour large dipoles more than r²SCAN's do, so it probably exaggerates differences between layers. The slab's free faces can set its gap. The melt's height is fixed by an assumed volume for each oxide, which the added thickness mostly repeats.", "note": "This is one small glass. Its step scatters from glass to glass by 0.6 to 1.2 V, depending on the layer, so only the mean of many is a prediction. A state's shares are as our DFT code divides it among the atoms, and another division would give other shares.", "caution": "Some of these results are doubtful; see the notes after them.", "zero_of_the_shifts": "The blank only adds HfO₂ to HfO₂, which should shift nothing, yet its vacuum step lies 0.26 ± 0.05 V from that of the stack with no layer, for an unknown cause. So the zero of these shifts is unsure by about that much, and those from the blank were mostly more negative than the measured ones.", "threshold_shift_of_all_cells_V": {"mean": -0.477, "standard_error": 0.066, "cells": 127, "mean_from_the_stack_with_no_layer": -0.214}, "r2SCAN": {"vacuum_step_hafnia_less_silica_eV": 0.35, "slab_gap_eV": 3.783, "highest_filled_state_shares": {"O": 0.95, "Si": 0.0, "Hf": 0.05, "Pr": 0.0, "Zr": 0.0}, "lowest_empty_state_shares": {"O": 0.43, "Si": 0.04, "Hf": 0.09, "Pr": 0.22, "Zr": 0.22}, "threshold_shift_V": -1.977, "largest_force_left_eV_per_angstrom": 0.101, "dopants": {"Pr": {"effective_coordination_number": 5.94, "oxygen_bond_angstrom": 2.454, "share_of_its_oxygens_on_Si": 0.25, "share_of_its_oxygens_on_Hf": 0.55}, "Zr": {"effective_coordination_number": 4.78, "oxygen_bond_angstrom": 2.05, "share_of_its_oxygens_on_Si": 0.26, "share_of_its_oxygens_on_Hf": 0.58}}, "Si_O_Si_bridges": 45, "oxygens_on_one_Si": 7, "O_O_bonds": 0}, "structure_from_the_learned_potentials": {"cell_angstrom": [10.5, 10.5, 30.0], "elements": "O O O Si O Si Si Si O O O O O O Si O Si Si O O O O O O Si O Si O O Si Si Si O Si O O O Si Si O O O O O O O O Si O O O Si O Si O O O O O O Si O Si O Si O Si O Si O Si O O O O O O O Hf O O O O O O Hf Hf Hf O Hf O Hf O O Hf O O O O O O O O O O Hf O O Hf O O O O Hf O Hf Hf O O O O Hf O Hf O O Hf O O O Hf Hf O O Hf Hf Hf Hf O Hf Hf O O Hf Pr O O O Zr O O O Pr Zr O O O O O O O Pr O Pr Zr Zr", "tags": "1010001111111110011110001100010101011111001110111010111000000010011100001121121121221222111112221212112112221122111122222121122111112122222122211111111111111111111111", "positions_angstrom": [[5.29, 7.843, 11.705], [4.009, 0.845, 6.08], [1.385, 1.415, 12.102], [4.506, 9.771, 6.195], [3.148, 3.468, 6.547], [2.521, 4.906, 7.143], [3.338, 4.953, 10.101], [8.923, 2.972, 9.587], [4.646, 10.23, 12.619], [10.004, 5.887, 11.321], [9.974, 2.11, 13.494], [8.909, 7.849, 12.621], [2.117, 5.728, 10.828], [8.356, 5.464, 13.354], [6.695, 2.795, 11.644], [4.399, 2.02, 8.44], [7.486, 9.611, 6.386], [4.076, 2.06, 10.047], [3.044, 7.76, 14.459], [3.326, 0.779, 10.693], [7.152, 9.607, 12.236], [7.993, 0.663, 6.245], [10.472, 0.589, 6.629], [8.596, 8.468, 5.972], [5.645, 9.44, 11.658], [4.772, 5.477, 10.651], [9.773, 7.464, 6.528], [3.448, 8.718, 5.483], [9.188, 4.302, 8.657], [3.098, 0.498, 12.304], [3.411, 1.947, 7.142], [8.601, 6.333, 12.005], [0.634, 7.739, 5.638], [10.272, 1.442, 11.999], [2.069, 1.305, 7.8], [2.249, 9.654, 12.706], [1.168, 7.237, 12.869], [8.636, 9.231, 11.765], [0.942, 6.684, 11.357], [9.646, 10.445, 12.044], [2.666, 6.396, 6.435], [0.243, 10.16, 9.025], [8.845, 8.792, 10.219], [3.173, 3.378, 10.396], [3.339, 1.664, 13.47], [9.349, 5.873, 6.455], [5.747, 9.867, 10.101], [1.778, 8.52, 13.733], [0.834, 7.975, 10.394], [8.902, 1.745, 8.523], [5.428, 2.186, 10.894], [9.834, 4.478, 7.168], [7.317, 6.335, 11.018], [7.031, 4.643, 13.932], [9.934, 2.413, 10.749], [1.863, 9.152, 7.324], [10.144, 7.732, 8.104], [6.03, 9.548, 5.613], [9.42, 3.087, 6.363], [0.948, 4.583, 7.317], [9.185, 1.55, 6.923], [3.348, 5.159, 8.501], [5.776, 6.73, 10.616], [7.209, 9.273, 7.949], [2.166, 7.961, 6.209], [7.445, 1.728, 12.566], [10.261, 8.667, 9.408], [7.604, 3.362, 10.42], [1.078, 0.036, 7.685], [4.611, 9.432, 7.792], [5.838, 8.989, 8.747], [5.655, 7.423, 9.135], [0.534, 5.984, 15.493], [0.543, 7.9, 20.789], [1.702, 4.318, 24.464], [9.848, 7.423, 17.605], [8.214, 5.444, 16.8], [4.141, 0.808, 24.514], [8.085, 1.345, 14.455], [9.694, 3.47, 18.12], [1.737, 2.571, 22.508], [4.412, 7.41, 16.968], [1.701, 0.818, 24.461], [6.954, 7.812, 24.465], [0.348, 4.345, 20.813], [5.579, 4.312, 22.991], [0.33, 4.314, 22.989], [8.247, 6.061, 24.089], [1.065, 5.457, 18.54], [0.041, 2.485, 20.018], [6.685, 1.886, 18.334], [1.853, 5.906, 20.371], [3.148, 4.573, 19.818], [4.144, 4.31, 24.515], [5.578, 0.81, 22.992], [9.392, 0.813, 24.517], [1.789, 2.356, 15.648], [1.739, 9.562, 22.507], [5.592, 1.197, 20.668], [9.394, 4.312, 24.514], [8.738, 1.865, 20.271], [8.566, 9.892, 18.532], [9.71, 2.565, 22.699], [3.955, 2.401, 17.969], [1.382, 2.151, 18.549], [8.245, 9.56, 24.09], [9.715, 9.566, 22.701], [4.462, 2.56, 22.701], [9.7, 8.479, 19.211], [5.878, 4.324, 20.93], [6.989, 6.063, 22.505], [9.713, 6.063, 22.695], [5.689, 7.703, 20.778], [6.988, 2.661, 20.35], [5.686, 9.727, 17.969], [9.494, 5.461, 18.398], [8.244, 2.562, 24.092], [4.464, 9.559, 22.699], [6.99, 9.557, 22.508], [6.953, 4.314, 24.461], [1.703, 7.811, 24.458], [7.782, 3.316, 17.208], [1.74, 6.059, 22.502], [1.888, 9.526, 20.412], [7.052, 8.168, 16.228], [4.464, 6.06, 22.698], [0.328, 0.816, 22.991], [2.947, 7.551, 19.87], [0.727, 0.702, 20.84], [7.72, 4.387, 19.244], [4.89, 0.89, 18.849], [2.476, 3.807, 18.15], [9.395, 7.811, 24.511], [8.722, 6.742, 19.867], [0.33, 7.812, 22.986], [5.582, 7.81, 22.992], [2.994, 6.06, 24.087], [2.994, 2.562, 24.09], [4.144, 7.81, 24.515], [6.868, 6.011, 20.396], [2.995, 9.559, 24.089], [6.987, 2.561, 22.509], [6.95, 0.811, 24.461], [4.699, 8.073, 19.002], [4.78, 9.158, 15.392], [3.644, 9.971, 19.562], [0.896, 9.51, 18.681], [8.619, 9.994, 15.1], [7.522, 10.206, 16.918], [6.258, 4.01, 12.647], [3.472, 0.211, 16.315], [6.09, 5.74, 14.631], [9.298, 7.542, 15.301], [2.351, 5.861, 15.11], [0.788, 9.052, 14.88], [7.527, 3.406, 14.898], [3.183, 4.636, 16.454], [6.01, 6.509, 18.663], [6.257, 0.779, 15.4], [2.34, 4.512, 13.655], [5.912, 4.124, 16.875], [4.449, 2.457, 15.669], [8.602, 1.606, 16.439], [1.226, 0.387, 16.759], [6.099, 6.13, 16.674], [1.578, 2.725, 13.776]]}, "structure_after_r2SCAN": {"cell_angstrom": [10.5, 10.5, 30.0], "elements": "O O O Si O Si Si Si O O O O O O Si O Si Si O O O O O O Si O Si O O Si Si Si O Si O O O Si Si O O O O O O O O Si O O O Si O Si O O O O O O Si O Si O Si O Si O Si O Si O O O O O O O Hf O O O O O O Hf Hf Hf O Hf O Hf O O Hf O O O O O O O O O O Hf O O Hf O O O O Hf O Hf Hf O O O O Hf O Hf O O Hf O O O Hf Hf O O Hf Hf Hf Hf O Hf Hf O O Hf Pr O O O Zr O O O Pr Zr O O O O O O O Pr O Pr Zr Zr", "tags": "1010001111111110011110001100010101011111001110111010111000000010011100001121121121221222111112221212112112221122111122222121122111112122222122211111111111111111111111", "positions_angstrom": [[5.314, 7.844, 11.696], [4.009, 0.845, 6.08], [1.44, 1.442, 12.031], [4.506, 9.771, 6.195], [3.148, 3.468, 6.547], [2.521, 4.906, 7.143], [3.368, 4.956, 10.104], [8.93, 2.976, 9.579], [4.66, 10.234, 12.6], [10.052, 5.932, 11.256], [10.056, 2.158, 13.435], [8.948, 7.86, 12.603], [2.162, 5.761, 10.812], [8.448, 5.44, 13.274], [6.721, 2.782, 11.603], [4.399, 2.02, 8.44], [7.486, 9.611, 6.386], [4.088, 2.064, 10.043], [3.15, 7.84, 14.365], [3.351, 0.759, 10.638], [7.174, 9.603, 12.228], [7.993, 0.663, 6.245], [10.472, 0.589, 6.629], [8.596, 8.468, 5.972], [5.665, 9.442, 11.649], [4.813, 5.465, 10.634], [9.773, 7.464, 6.528], [3.448, 8.718, 5.483], [9.188, 4.302, 8.657], [3.106, 0.536, 12.257], [3.411, 1.947, 7.142], [8.651, 6.354, 11.956], [0.634, 7.739, 5.638], [10.33, 1.465, 11.958], [2.069, 1.305, 7.8], [2.253, 9.697, 12.638], [1.205, 7.29, 12.832], [8.665, 9.251, 11.764], [0.991, 6.722, 11.329], [9.68, 10.47, 12.026], [2.666, 6.396, 6.435], [0.243, 10.16, 9.025], [8.862, 8.793, 10.218], [3.186, 3.382, 10.394], [3.403, 1.736, 13.366], [9.349, 5.873, 6.455], [5.768, 9.872, 10.093], [1.848, 8.563, 13.69], [0.895, 8.002, 10.35], [8.902, 1.745, 8.523], [5.44, 2.174, 10.882], [9.834, 4.478, 7.168], [7.354, 6.352, 10.987], [7.116, 4.636, 13.858], [9.966, 2.447, 10.72], [1.863, 9.152, 7.324], [10.144, 7.732, 8.104], [6.03, 9.548, 5.613], [9.42, 3.087, 6.363], [0.948, 4.583, 7.317], [9.185, 1.55, 6.923], [3.348, 5.159, 8.501], [5.801, 6.729, 10.613], [7.209, 9.273, 7.949], [2.166, 7.961, 6.209], [7.519, 1.714, 12.47], [10.273, 8.667, 9.409], [7.596, 3.368, 10.366], [1.078, 0.036, 7.685], [4.611, 9.432, 7.792], [5.838, 8.989, 8.747], [5.655, 7.423, 9.135], [0.7, 6.012, 15.417], [0.726, 7.953, 20.624], [1.928, 4.378, 24.301], [9.998, 7.514, 17.456], [8.334, 5.528, 16.611], [4.367, 0.869, 24.351], [8.189, 1.326, 14.36], [9.865, 3.56, 17.864], [1.963, 2.632, 22.344], [4.52, 7.425, 16.843], [1.927, 0.878, 24.297], [7.18, 7.873, 24.302], [0.554, 4.399, 20.657], [5.805, 4.372, 22.828], [0.556, 4.375, 22.825], [8.473, 6.121, 23.925], [1.234, 5.518, 18.376], [0.246, 2.524, 19.909], [6.843, 1.915, 18.184], [2.025, 5.958, 20.205], [3.324, 4.642, 19.633], [4.37, 4.371, 24.352], [5.804, 0.87, 22.829], [9.618, 0.874, 24.353], [1.907, 2.467, 15.54], [1.965, 9.623, 22.343], [5.791, 1.248, 20.534], [9.62, 4.373, 24.351], [8.931, 1.942, 20.063], [8.618, 9.877, 18.465], [9.936, 2.626, 22.535], [4.082, 2.417, 17.856], [1.498, 2.206, 18.381], [8.471, 9.621, 23.927], [9.941, 9.626, 22.538], [4.688, 2.621, 22.538], [9.856, 8.529, 19.084], [6.085, 4.382, 20.764], [7.215, 6.124, 22.342], [9.939, 6.124, 22.532], [5.886, 7.76, 20.617], [7.176, 2.716, 20.202], [5.794, 9.777, 17.788], [9.658, 5.518, 18.188], [8.47, 2.623, 23.928], [4.69, 9.62, 22.535], [7.216, 9.618, 22.344], [7.179, 4.375, 24.298], [1.929, 7.872, 24.295], [7.942, 3.343, 17.067], [1.966, 6.12, 22.339], [2.063, 9.569, 20.253], [7.149, 8.198, 16.074], [4.69, 6.121, 22.535], [0.554, 0.877, 22.828], [3.12, 7.613, 19.712], [0.924, 0.762, 20.694], [7.906, 4.431, 19.059], [5.062, 0.944, 18.736], [2.617, 3.856, 17.992], [9.621, 7.871, 24.348], [8.916, 6.771, 19.706], [0.557, 7.872, 22.823], [5.808, 7.87, 22.828], [3.221, 6.12, 23.924], [3.22, 2.622, 23.926], [4.37, 7.87, 24.352], [7.064, 6.065, 20.236], [3.221, 9.62, 23.926], [7.213, 2.621, 22.345], [7.177, 0.872, 24.298], [4.864, 8.123, 18.869], [4.926, 9.185, 15.3], [3.823, 10.026, 19.437], [1.024, 9.602, 18.538], [8.741, 9.989, 14.985], [7.644, 10.225, 16.825], [6.302, 3.993, 12.604], [3.554, 0.258, 16.139], [6.172, 5.752, 14.508], [9.389, 7.567, 15.211], [2.516, 5.92, 15.037], [0.867, 9.085, 14.846], [7.651, 3.402, 14.793], [3.389, 4.658, 16.317], [6.179, 6.564, 18.519], [6.367, 0.794, 15.284], [2.472, 4.589, 13.551], [6.059, 4.138, 16.748], [4.536, 2.456, 15.555], [8.746, 1.585, 16.327], [1.339, 0.429, 16.612], [6.206, 6.135, 16.557], [1.66, 2.834, 13.686]]}, "notes_on_the_results": {"known_limit": "Where our DFT code holds a lanthanide's 4f shell in the core, it uses pslibrary's PAW files with an added f projector. That projector was set by agreement with VASP, so a repeat in VASP isn't wholly independent. "}, "run_times": ["melt and quench of 2 cells with the learned potential PET-MAD, 64 runs (166 atoms): 2,256 to 5,454 s each on 4 vCPUs (AMD EPYC, Intel Xeon).", "r²SCAN relaxation in our DFT code, 128 runs (166 atoms): 138 to 1,035 s each on 16 vCPUs (AMD EPYC, Intel Xeon).", "HSE06 single point in our DFT code, 4 runs (166 atoms): 427 to 1,024 s each on 16 vCPUs (AMD EPYC, Intel Xeon)."]}